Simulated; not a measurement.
{"formula": "ZnP2S6", "space_group": "C2/c", "property": "point defect", "of": {"defect": "Cl on S's site", "site": ["S", "8f", 0.1067, 0.0864, 0.5923]}, "method": {"name": "r²SCAN supercell at one k-point, searched from several starting structures in PBEsol, corrected for its size, and set against HSE06's band edges", "program": "VASP 6.6.1, with our DFT code for the band edges and the permittivity, and pydefect 0.10.1 for the correction"}, "notes": ["The remaining notes are on the crystal's structure and ground state.", "The gap in r²SCAN is typically 20 to 30% too narrow, by our tests."], "caution": "Some of these results are doubtful; see the notes after them.", "values": {"host_band_gap_eV": 3.04, "stable_charges": [1, -1], "transition_levels": [{"charges": "+1/-1", "above_valence_band_eV": 1.58, "below_conduction_band_eV": 1.47}], "formation_energy_with_fermi_level_at_valence_band_top_eV": {"+1": -0.48, "0": 1.35, "-1": 2.68}, "formation_energy_with_fermi_level_in_mid_gap_eV": 1.04, "growth_for_these_energies": {"favours_the_defect": "most", "chemical_potentials_from_elements_at_0_K_eV": {"Cl": -1.2, "S": -0.03}, "in_equilibrium_with": ["the phases into which the crystal would decompose, in its place", "Cl₂ gas at 1000 K and 1 bar", "solid P₂S₇ from the Materials Project", "solid P₄S₁₀ from the Materials Project"]}, "capture_of_a_carrier": {"charge_before": 0, "captures": "electron", "zero_phonon_line_eV": 1.71, "relaxation_energy_eV": 0.88, "mean_phonon_energy_meV": 34, "huang_rhys_factor": 25.8, "classical_barrier_to_nonradiative_capture_eV": 0.2, "emission_peak_if_radiative_eV": 0.83, "emission_width_at_300_K_eV": 0.54}}, "structure": {"cell": {"a": 12.508, "b": 12.54, "c": 5.671, "beta": 116.63}, "sites": [["Zn", "4e", 0, 0.2132, 0.25], ["P", "8f", 0.219, 0.4152, 0.3005], ["S", "8f", 0.1067, 0.0864, 0.5923], ["S", "8f", 0.1299, 0.2854, 0.1034], ["S", "8f", 0.1515, 0.44, 0.5793]], "relaxed_in": "r²SCAN", "starting_structure": "a calculated one from the Alexandria database"}, "ground_state": {"method": "r²SCAN", "program": "our DFT code", "energy_above_hull_meV_per_atom": 45, "magnetic_order": "none"}, "notes_on_the_results": {"notes": ["Charges from +1 to −1 were calculated, in a supercell of 54 atoms whose images lie 11.2 Å apart. There, at one mean-value k-point, away from Γ, VASP relaxed 13 defect structures with PBEsol, and then, with r²SCAN, the best at each charge that the defect held. A relaxation stops, often at its first step in the second functional, once it is predicted to gain under 4 meV more in the first or 8 meV in the second, and that gain is counted. One that runs out of steps may have up to 50 meV left. The size correction (after Kumagai and Oba) uses a static permittivity of 7.5 to 10.8 by axis. Of three sites it is on the one that is lowest at a charge of +1, by 0.14 and 0.31 eV in PBEsol. Its other charges were started only there, and on another site its levels may differ.", "Aligned by the mean electrostatic potential, HSE06's valence-band top lies 0.44 eV below r²SCAN's, and its conduction-band bottom 0.26 eV above r²SCAN's, whose gap is 2.35 eV with the supercell's settings. Unless it is said below, a deep level stays put while those edges move, so its depth changes by that edge's shift.", "The level (+1/−1) takes more than one electron at once (negative U), and there the charge 0 lies 0.25 eV higher.", "At a charge of +1, it has 1 P at 2.00 Å, where S had 1 P at 1.98 Å and 1 Zn at 2.40 Å (of which 1 Zn is now 3.41 Å away), and one Zn atom has moved 1.0 Å away from the defect's site. At a charge of −1, it has 1 Zn at 2.26 Å, where S had 1 P at 1.98 Å and 1 Zn at 2.40 Å (of which 1 P is now 2.83 Å away), and lies 1.0 Å off the site.", "These energies put the crystal 45 meV per atom above its competing phases of other formulas, so it is taken as level with them, which narrows the chemical potentials' range or fixes them.", "At a charge of 0 the defect can capture an electron from the conduction-band bottom, which frees 1.71 eV. The atoms then move, by 4.3 amu^½ Å in mass-weighted distance, and give 0.88 eV to phonons, so the emission peaks at 0.83 eV. Of that relaxation, 0.13 eV is the correction for the cell's size, mostly for the ions' polarisation beyond it. The motion and its forces are only those within the cell. By the forces that set off that motion, the phonons' mean energy is 34 meV, and so the Huang–Rhys factor is 26. That makes the band 0.41 eV wide at half its height in the cold, and 0.54 eV at 300 K. The two states' parabolas cross 0.20 eV up, which is the classical barrier to capture without light. Any error in HSE06's gap passes into these energies. This capture is at the level (0/−1), 1.33 eV above the valence-band top and 1.71 eV below the conduction-band bottom. That isn't among the levels above, since the state at a charge of 0 misses being stable by 0.25 eV where it comes nearest. In that state, with one unpaired electron and 73% of the atoms' spin on one P, one Cl and one S, it has 1 Zn at 2.34 Å and 1 P at 2.55 Å, where S had 1 P at 1.98 Å and 1 Zn at 2.40 Å, and lies 0.6 Å off the site. Stiff modes rule the phonons' mean energy, so the Huang–Rhys factor is a lower bound. The electron is taken from its band's edge, though by this method it first traps itself in this crystal, by 0.64 eV, which would lower the zero-phonon line by as much. In our tests in GaN, this method's emission peaks were 0.15 to 0.9 eV too low.", "Cl₂ is taken as no richer than at 1000 K and 1 bar, and all else is at 0 K. With the Fermi level less than 0.48 eV above the valence-band top, or less than 0.37 eV below the conduction-band bottom, its energy is below zero, so it would form until it had pushed the Fermi level back.", "Only the nearest neighbours are listed, so longer bonds may be left out. HSE06 often makes so wide a gap too narrow, by a few tenths of an eV or, in the widest, by over 2 eV, so levels may lie further from one edge or both than is given, and one just inside the true gap may be missed. The edges' error also passes into the formation energies of charged states, and of those with a shallow or localised carrier."], "on_the_method": {"known_error": "Twenty donors' levels were 0.15 eV from measured ones on average, but the seven deeper than 0.1 eV were 0.4 off and the worst 1.4; formation energies were 0.5 eV off for Schottky and Frenkel pairs, nearly all in halides, and a like calculation of neutral oxygen vacancies was 0.8 eV off."}}, "run_times": {"this_property": ["Our DFT code, r²SCAN single point (18 atoms, 24 k-points): 16 s on 4 vCPUs (Intel Xeon).", "Our DFT code, HSE06 single point with band energies (18 atoms, 24 k-points, bands at 3 k-points): 69 s on 16 vCPUs (AMD EPYC).", "Our DFT code, r²SCAN single point with band energies (18 atoms, 45 k-points, bands at 4 k-points): 18 s on 4 vCPUs (Intel Xeon).", "Our DFT code, r²SCAN DFPT Γ-point phonons, permittivity and Born charges with their ground state (18 atoms, 45 k-points, further k-points of its own for the field's response): 35 s on 16 vCPUs (AMD EPYC).", "pydefect, finite-size charge corrections, 14 runs: 2 to 3 s each on 4 vCPUs (AMD EPYC), summing to 31 s.", "Its runs, timed or not, include those on the perfect crystal, and any on an element, but not those behind its hull of competing phases."]}}